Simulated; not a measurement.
{"formula": "Sr2Te3O8", "space_group": "C2/c", "property": "electric field gradients and quadrupole couplings", "method": {"name": "r²SCAN", "program": "dft", "known_error": "In our tests on 74 crystals, 83 quadrupole couplings of various elements lay typically 10% from the measured ones, and within 25% four times in five, though small ones can be far off."}, "notes": ["The gradients are for atoms at rest. Vzz is the tensor's principal value of largest size. A coupling is the size of eQVzz/h, for the isotope's tabulated quadrupole moment Q (Stone, IAEA, INDC(NDS)-0833, 2021). A site's number counts its element's sites in the structure's order.", "Spin–orbit coupling is left out, which can move the gradients at and beside Te. In our tests it moved some heavy elements' by next to nothing, and Bi's in Bi₂Se₃ by over half.", "The remaining notes are on the crystal's structure and ground state.", "The gap in r²SCAN is typically 20 to 30% too narrow, by our tests."], "caution": "Some of these results are doubtful; see the notes after them.", "structure": {"cell": {"a": 14.113, "b": 6.149, "c": 13.058, "beta": 95.86}, "sites": [["Sr", "8f", 0.224, 0.1751, 0.3521], ["Te", "4e", 0, 0.8913, 0.25], ["Te", "8f", 0.1394, 0.1481, 0.0737], ["O", "8f", 0.0568, 0.076, 0.3501], ["O", "8f", 0.1241, 0.0874, 0.6687], ["O", "8f", 0.1951, 0.3312, 0.1753], ["O", "8f", 0.2454, 0.0065, 0.0302]], "relaxed_in": "r²SCAN", "starting_structure": "a guess, made by putting other elements into another crystal's structure, and relaxing or resizing it with learned potentials"}, "values": {"sites": {"Sr": {"Vzz_1e21_V_per_m2": 3.69, "asymmetry": 0.71, "isotope": "87Sr", "quadrupole_coupling_size_MHz": 27.2, "highest_NQR_line_MHz": 4.35}, "Te1": {"Vzz_1e21_V_per_m2": -55.4, "asymmetry": 0.94}, "Te2": {"Vzz_1e21_V_per_m2": -47.9, "asymmetry": 0.46}, "O1": {"Vzz_1e21_V_per_m2": 11.8, "asymmetry": 0.18, "Vzz_axis": "towards a neighbouring Te", "isotope": "17O", "quadrupole_coupling_size_MHz": 7.3, "highest_NQR_line_MHz": 2.18}, "O2": {"Vzz_1e21_V_per_m2": 10.6, "asymmetry": 0.45, "Vzz_axis": "towards a neighbouring Te", "isotope": "17O", "quadrupole_coupling_size_MHz": 6.56, "highest_NQR_line_MHz": 1.9}, "O3": {"Vzz_1e21_V_per_m2": 10.5, "asymmetry": 0.09, "Vzz_axis": "towards a neighbouring Te", "isotope": "17O", "quadrupole_coupling_size_MHz": 6.5, "highest_NQR_line_MHz": 1.95}, "O4": {"Vzz_1e21_V_per_m2": 11.1, "asymmetry": 0.18, "Vzz_axis": "towards a neighbouring Te", "isotope": "17O", "quadrupole_coupling_size_MHz": 6.85, "highest_NQR_line_MHz": 2.04}}}, "ground_state": {"method": "r²SCAN", "program": "dft", "energy_above_hull_meV_per_atom": 40, "magnetic_order": "none"}, "notes_on_the_results": {"notes": ["By Löwdin's projections, O1's p orbital along the axis of Vzz holds 1.46 electrons, and the two across it 1.80 each on average; O2's p orbital along the axis of Vzz holds 1.48 electrons, and the two across it 1.78 each on average; O4's p orbital along the axis of Vzz holds 1.47 electrons, and the two across it 1.78 each on average. These counts move charge from anions to cations, so they compare only between sites with like neighbours, and to about 0.03 electron. In our tests such counts followed large changes of a gradient, but not always those of about 10%.", "Where the asymmetry is near 1, Vzz's sign and axis say little."]}, "run_times": {"this_property": ["r²SCAN single point with electric field gradients (26 atoms, 72 k-points): 15 s on 16 vCPUs (AMD EPYC).", "r²SCAN single point (26 atoms, 72 k-points): 20 s on 16 vCPUs (AMD EPYC).", "Together these used 9.3 vCPU-minutes."]}}